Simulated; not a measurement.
{"property": "capture of carriers at a defect's level", "host": "wurtzite AlN", "formula": "AlN", "space_group": "P6_3mc", "defect": "S on a site of N next to an interstitial N", "symbol": "S_N–N_i", "level": "(-1/-2)", "method": "Every value is calculated by DFT, and not measured, in our plane-wave PAW DFT code. Each is under its method's name: the screened hybrid HSE06; DD-r²SCAN, which is r²SCAN with a share of 1/ε∞ = 0.236 of unscreened exact exchange; the middle-range hybrid HISS; or plain r²SCAN, whose gap is too narrow. The cell has 160 sites, on r²SCAN's lattice, with one mean-value k-point and smooth cutoffs centred on 480 eV (HSE06 and HISS) and 510 eV (DD-r²SCAN and r²SCAN). Each charge's start came from a search of many sites, shapes and spins in r²SCAN and HSE06, on an earlier build, or from further HSE06 relaxations that bettered it. HSE06 relaxed those starts. To find two states that a downhill path joins, one charge's structure is then given the other charge and relaxed. Each method relaxed both states at those spins, and followed each along the line through the minima, with closed shells kept unpolarised. Lower electronic states were searched for at both minima's structures, and not at the other points. The points take a looser SCF tolerance than the default, which moved a test's energy by under 0.2 meV. Where the carrier leaves its orbital on the defect, the difference of the two curves is extended as a straight line. Levels have Kumagai and Oba's correction (Phys. Rev. B 89, 195205), and count from that method's own band edges. The ions beyond the cell are added, as a second vibration that a point charge displaces, to the relaxation energies, Huang–Rhys factors, light, barriers and cross-sections. Cross-sections follow Alkauskas, Yan and Van de Walle (Phys. Rev. B 90, 075202), on each method's anharmonic curves. All take HSE06's electron–phonon coupling with the bands within 26 meV of the edge, uncorrected for the cell's charge, and a point charge's Sommerfeld factor at HSE06's harmonic mean mass. That analysis is by our own code. There is no spin–orbit coupling, dispersion term, vibrational entropy or narrowing of the gap by vibrations.", "lab_check": {"result": "This kind missed most of the marks that were set before it was compared with measurements. Only its levels passed. The figures are HSE06's, mostly for Si, Ge and GaN, and no gate oxide or silicon nitride was checked.", "levels": "Passed in HSE06 and DD-r²SCAN, and missed in the other two. 55 of 57 were found, and missed by 0.13 eV on average (10% of the gap), and by up to 0.67. DD-r²SCAN's missed by 0.13, HISS's by 0.18 and r²SCAN's by 0.28. Differences within a host missed by 0.14 eV, which is 90% of their mean size, though those over 0.2 eV had the right sign in 93% of pairs. The only three in oxides (Ga₂O₃ and ZnO) were all about 0.4 eV too shallow (34 to 71% of their depth). HSE06's gaps of GaN and AlN are 8% too narrow, and the other hybrids' 5 to 16% too wide. Oxides' gaps may be further off.", "relaxation_energies": "Missed. 20 were too large by 0.17 eV on average (53% of the measured mean), as an offset and not a factor, and the other hybrids' were larger still. In GaN about 0.07 eV of that comes from how the measured ones are defined. Changes within a host were good to 28%, and those over 0.1 eV had the right sign in 96% of pairs. Ten phonon energies were 37% too low, largely as they leave out the ions beyond the cell.", "light": "Missed. All 16 energies were too low, by 0.45 eV on average (17%; DD-r²SCAN's missed by 12% and HISS's by 11%) and by up to 1.3 in ZnO, though changes over 0.2 eV within a host all had the right sign. Ten widths in GaN were within 11% on average, but their order was unreliable.", "cross_sections": "Missed badly. 30 of 44 got a value. The 16 that release under three times their relaxation energy were off by a median factor of 10, and by up to 10⁵. The other 14 were off by a median factor of about 6,000, and by up to 10¹⁰ or more, nearly all too low, as were all 7 at attractive centres.", "barriers": "Missed. The cross-sections' own had a value for only 11, which missed by 0.02 eV on average, or as much as their size. Of the 16 classical barriers on the curves, 8 were under 0.1 eV, and the rest were 0.12 to 2.3 eV. So a high barrier or a small cross-section here doesn't show that the real capture is slow."}, "known_error": "A random sample, of 69 levels of 25 defects, was repeated in HSE06 in a cell about twice as large, at one k-point. In gaps over 2 eV the levels moved by 0.3% of the gap on average, the relaxation energies by 1.5% of their mean and the barriers by 5% of theirs. In narrower gaps those were 1.3%, 7% and 27%, the last mostly in a few cases. Cross-sections typically moved under twofold, but at worst by over 10⁵ (in Ge). By the later, fuller set of those repeats, about one in nine distances between the minima, and one in seven Huang–Rhys factors, moved by 10% or more. Searching 26 crossings in all coordinates changed their barriers by about 20% of their mean, and lowered 5 by over 0.1 eV. In a small cell, VASP's HSE06 repeated 172 sums of the two relaxation energies to 0.3% of their mean in the wider gaps, and to 0.5% in the narrower. In one more it ended in another electronic state, and was 55% higher. A barrier that rests on an extended curve is rough. Searching 61 defects again, with three times the random moves, found a lower state at 7 of their 183 stable charges (4%).", "definitions": "Q is the mass-weighted distance along the straight line from the higher charge's minimum (x = 0) to the lower's (x = 1). A charge's relaxation energy is its energy at the other's structure above its own minimum. Its phonon energy is from the cell's curvature along Q about that minimum, and its Huang–Rhys factor counts the phonons in its relaxation. A barrier on the curves is the least classical energy at which the two states meet, with the carrier at its band's edge. Tunnelling or a crossing off the line can make a real activation energy far lower, and a repulsive centre's field adds to it. Marcus's is (released − λ)²/4λ, for the mean relaxation energy λ, where the two are within twofold. A capture is inverted if it releases more than the final charge's relaxation energy. Light's energies are vertical ones, between the level and that band's edge. They're given where they lie in the gap and both charges keep the carrier on the defect, and don't show that it glows. A width is at half height, for a Gaussian. It takes one vibration along the line for all those in the cell, and so is narrower than they would give wherever soft and stiff ones both take part. A cross-section is for direct capture by many phonons alone, into one final structure, and is the coefficient over √(3kT/m), with the density-of-states mass. It leaves out capture through excited or hydrogen-like states, other vibrations, Auger capture and light, so a real one can be far larger. The carrier is taken to be in its band, though many oxides trap holes by themselves. A host's atom between the sites, with an empty site beside it, has sometimes just swung aside by about 1 Å, with its bonds whole. A small v is a vacancy.", "notes_with_values_in_HSE06_unless_they_name_another_method": ["Some of these results are doubtful; see the notes after them."], "band_gap_eV": {"HSE06": 5.59, "DD-r²SCAN": 6.65, "HISS": 6.62, "r²SCAN": 4.91}, "level_above_valence_band_eV": {"HSE06": 3.51, "DD-r²SCAN": 4.07, "HISS": 3.98, "r²SCAN": 3.04}, "distance_between_the_minima_u½Å": {"HSE06": 1.84, "DD-r²SCAN": 1.9, "HISS": 1.94, "r²SCAN": 1.8}, "longest_move_of_an_atom_Å": {"HSE06": 0.19, "DD-r²SCAN": 0.2, "HISS": 0.21, "r²SCAN": 0.17}, "part_of_each_relaxation_energy_from_ions_beyond_the_cell_eV": 0.2, "states": [{"charge": -1, "net_spin_μB": 1, "structure_in_HSE06": "One N lies between the sites, with 6 Al at 1.87 to 2.33 Å and 3 N at 2.04 to 2.36 Å. One S lies on a 4-fold site of N, with 4 Al at 2.20 to 2.30 Å. Those two atoms are 4.17 Å apart.", "relaxation_energy_eV": {"HSE06": 1.17, "DD-r²SCAN": 1.26, "HISS": 1.33, "r²SCAN": 1.08}, "phonon_energy_meV": {"HSE06": 50, "DD-r²SCAN": 51, "HISS": 52, "r²SCAN": 49}, "Huang_Rhys_factor": {"HSE06": 21.0, "DD-r²SCAN": 23.0, "HISS": 24.0, "r²SCAN": 20.0}}, {"charge": -2, "net_spin_μB": 0, "structure_in_HSE06": "One N lies between the sites, with 6 Al at 1.81 to 2.06 Å and 3 N at 2.26 to 2.32 Å. One S lies on a 4-fold site of N, with 4 Al at 2.20 to 2.30 Å. Those two atoms are 4.09 Å apart.", "relaxation_energy_eV": {"HSE06": 1.49, "DD-r²SCAN": 1.6, "HISS": 1.66, "r²SCAN": 1.38}, "phonon_energy_meV": {"HSE06": 58, "DD-r²SCAN": 59, "HISS": 59, "r²SCAN": 58}, "Huang_Rhys_factor": {"HSE06": 24.0, "DD-r²SCAN": 25.0, "HISS": 26.0, "r²SCAN": 22.0}}], "electron_capture": {"reaction": "S_N–N_i(-1) + e⁻ → S_N–N_i(-2)", "centre": "repulsive", "energy_released_eV": {"HSE06": 2.09, "DD-r²SCAN": 2.58, "HISS": 2.63, "r²SCAN": 1.87}, "barrier_on_the_curves_eV": {"HSE06": 0.05, "r²SCAN": 0.04}, "Marcus's_barrier_eV": {"HSE06": 0.11, "DD-r²SCAN": 0.23, "HISS": 0.22, "r²SCAN": 0.08}, "emitted_light_eV": {"HSE06": 0.6, "DD-r²SCAN": 0.98, "HISS": 0.97, "r²SCAN": 0.49}, "its_width_at_0_K_eV": {"DD-r²SCAN": 0.76, "HISS": 0.78}, "absorbed_light_that_frees_the_carrier_eV": {"HSE06": 3.26, "DD-r²SCAN": 3.84, "HISS": 3.96, "r²SCAN": 2.95}, "direct_multiphonon_cross_section_at_300_K_cm²": {"HSE06": 1.3e-19, "DD-r²SCAN": 2.2e-20, "HISS": 2.6e-20, "r²SCAN": 1.8e-19}, "its_range_among_the_hybrids_in_decades": 0.8, "in_HSE06": {"coupling_eV_per_u½Å": 0.0042, "coupling_taken_at": "S_N–N_i(-2)", "Sommerfeld_factor_at_300_K": 0.0077, "coefficient_at_300_K_cm³_per_s": 2.7e-12, "cross_section_cm²": {"150 K": 2.5e-20, "450 K": 2.9e-19}, "its_activation_energy_near_300_K_eV": 0.06}}, "hole_capture": {"reaction": "S_N–N_i(-2) + h⁺ → S_N–N_i(-1)", "centre": "attractive", "energy_released_eV": {"HSE06": 3.51, "DD-r²SCAN": 4.07, "HISS": 3.98, "r²SCAN": 3.04}, "barrier_rests_on_an_extended_curve_in": "HSE06, HISS and r²SCAN", "barrier_on_the_curves_eV": {"DD-r²SCAN": "not found, as too few points count"}, "Marcus's_barrier_eV": {"HSE06": 0.89, "DD-r²SCAN": 1.22, "HISS": 1.04, "r²SCAN": 0.66}, "emitted_light_eV": {"HSE06": 2.34, "DD-r²SCAN": 2.81, "HISS": 2.65, "r²SCAN": 1.96}, "its_width_at_0_K_eV": {"HSE06": 0.57, "DD-r²SCAN": 0.58, "HISS": 0.59, "r²SCAN": 0.55}, "absorbed_light_that_frees_the_carrier_eV": {"HSE06": 4.99, "DD-r²SCAN": 5.66, "HISS": 5.64, "r²SCAN": 4.42}, "doubts_on_the_cross_section": "An attractive centre often captures much faster through its hydrogen-like states.", "direct_multiphonon_cross_section_at_300_K_cm²": {"HSE06": 3.7e-23, "HISS": "under 1e-24", "r²SCAN": 8.4e-21}, "in_HSE06": {"coupling_eV_per_u½Å": 0.054, "coupling_taken_at": "S_N–N_i(-1)", "Sommerfeld_factor_at_300_K": 32.0, "coefficient_at_300_K_cm³_per_s": 3.4e-16, "cross_section_cm²": {"150 K": 2e-23, "450 K": 1.8e-22}, "its_activation_energy_near_300_K_eV": 0.07}}, "agreement_between_methods": {"the_level_lies": {"in the gap's upper half": "HSE06, DD-r²SCAN, HISS and r²SCAN"}, "the_lower_barrier_on_the_curves_is": {"the electron's": "HSE06, HISS and r²SCAN"}, "the_electron's_capture_is": {"inverted": "HSE06, DD-r²SCAN, HISS and r²SCAN"}, "the_hole's_capture_is": {"inverted": "HSE06, DD-r²SCAN, HISS and r²SCAN"}, "range_of_λ_among_the_hybrids_as_percent_of_its_mean": 12}, "atoms_in_HSE06": {"orbital_that_takes_the_carrier": "By Löwdin's projections at x = 0.5 and one k-point, which can make like atoms differ, it has 44% on N1 (mostly p), 25% on N2 (mostly p) and 9% on N3 (mostly p), and 1% on the half of the atoms that is furthest from the defect.", "bonds_and_near_distances_that_change_most_Å_from_-1_to_-2": ["Al9–N1 2.328 → 2.058", "N1–N2 2.04 → 2.26", "Al5–N1 2.120 → 1.951", "Al2–N1 1.887 → 1.809", "Al3–N5 1.928 → 2.001", "Al1–N2 2.042 → 1.973", "Al1–N1 1.865 → 1.929"], "columns": "atom | place at x = 0, in Å from the defect's middle | move to x = 1, in Å | moments at x = 0 and 1, in μB | Bader charges likewise", "nearest_atoms": ["N1 | -1.65 -0.87 0.94 | 0.16 -0.08 -0.04 | 0.43 0.00 | -2.05 -2.53", "S1 | 1.65 0.87 -0.94 | 0.03 0.01 -0.01 | 0.00 0.00 | -1.71 -1.72", "Al1 | -2.83 -1.75 2.08 | 0.01 0.04 -0.02 | 0.01 0.00 | 2.50 2.50", "Al2 | -0.22 -0.17 -0.08 | 0.05 -0.01 -0.01 | 0.03 0.00 | 2.48 2.48", "Al3 | -2.95 -0.04 -0.26 | 0.07 -0.03 0.12 | 0.02 0.00 | 2.49 2.49", "N2 | -3.19 0.22 1.69 | -0.05 -0.03 0.07 | 0.27 0.00 | -2.20 -2.44", "Al4 | -1.40 0.79 2.13 | -0.03 -0.05 -0.05 | 0.01 0.00 | 2.49 2.49", "Al5 | -1.46 -2.64 -0.20 | 0.03 0.05 0.06 | 0.02 0.00 | 2.49 2.49", "Al6 | 1.72 2.96 -0.24 | 0.01 0.01 0.00 | 0.00 0.00 | 2.46 2.46", "Al7 | 3.49 -0.12 -0.23 | 0.01 0.00 0.00 | 0.00 0.00 | 2.46 2.46", "Al8 | 1.70 0.91 -3.18 | 0.00 0.00 0.00 | 0.00 0.00 | 2.47 2.47", "N3 | -1.31 -2.98 1.69 | -0.08 -0.07 0.07 | 0.05 0.00 | -2.41 -2.44", "N4 | 0.37 0.07 1.72 | 0.02 0.07 0.01 | 0.01 0.00 | -2.44 -2.44", "N5 | -4.50 0.90 -0.93 | 0.03 -0.01 0.02 | 0.00 0.00 | -2.48 -2.48"]}, "curves_in_HSE06": {"columns": "x | Q in u½Å | the cell's energy in eV above its own minimum, of S_N–N_i(-1) | of S_N–N_i(-2). Brackets mark a point that the curve leaves out, as one charge's electrons are changing their state there or before it, and a dash one that wasn't obtained.", "points": ["-1.56 | -2.88 | 2.521 | –", "-1.15 | -2.11 | 1.398 | (5.000)", "-0.76 | -1.39 | 0.604 | 3.704", "-0.37 | -0.69 | 0.144 | 2.356", "0.00 | 0.00 | 0.000 | 1.286", "0.25 | 0.46 | 0.064 | 0.735", "0.50 | 0.92 | 0.252 | 0.332", "0.75 | 1.38 | 0.558 | 0.085", "1.00 | 1.84 | 0.971 | 0.000", "1.32 | 2.44 | (1.597) | 0.149", "1.65 | 3.03 | – | 0.613", "1.96 | 3.62 | – | 1.417", "2.28 | 4.21 | – | 2.622"]}, "host_crystal": {"primitive_cell_Å": ["3.1071 0.0000 0.0000", "-1.5536 2.6908 0.0000", "0.0000 0.0000 4.9789"], "supercell_matrix": [[-4, 0, 0], [1, -2, 2], [2, 5, 0]], "nearest_image_Å": 12.4, "means_over_directions_in_r²SCAN": {"optical_permittivity": 4.24, "static_permittivity": 8.23, "mean_longitudinal_optical_phonon_meV": 113}, "masses_of_one_band_and_valley_in_HSE06": {"electron": {"density_of_states": 0.3, "harmonic_mean": 0.3}, "hole": {"density_of_states": 1.6, "harmonic_mean": 0.64}}}, "notes_on_the_results": {"notes_with_values_in_HSE06_unless_they_name_another_method": ["This S_N–N_i(-1) lies 0.25 eV above the lowest that was found at that charge, and so is metastable. The level between the two charges' lowest states is at 3.76 eV from the valence band's edge.", "S_N–N_i(-1) is never the lowest charge (a negative U), by at least 0.92 eV: 0 and -2 are equal at 4.67 eV from the valence band's edge.", "At the charge -1 the two parts aren't bonded to each other, but lie on opposite sides of one Al.", "At the charge -2 the two parts aren't bonded to each other, but lie on opposite sides of one Al."]}, "run_times": ["HSE06 relaxation and search for lower electronic states in our DFT code, 4 runs (161 atoms): 15 to 28 s each on one H100.", "HSE06 in our DFT code: both charges' relaxations, the points of both curves, and the searches for lower electronic states (161 atoms): 124 s on one H100.", "HSE06 relaxation of the perfect supercell, and band edges in the primitive cell, in our DFT code (160 atoms): 16 s on one H200.", "HSE06 electron–phonon couplings with the band edges in our DFT code (161 atoms): 82 s on one H100.", "DD-r²SCAN in our DFT code: both charges' relaxations, the points of both curves, and the searches for lower electronic states (161 atoms): 140 s on one H100.", "DD-r²SCAN relaxation of the perfect supercell, and band edges in the primitive cell, in our DFT code (160 atoms): 17 s on one H200.", "HISS in our DFT code: both charges' relaxations, the points of both curves, and the searches for lower electronic states (161 atoms): 200 s on one H100.", "HISS relaxation of the perfect supercell, and band edges in the primitive cell, in our DFT code (160 atoms): 34 s on one H200.", "r²SCAN in our DFT code: both charges' relaxations, the points of both curves, and the searches for lower electronic states (161 atoms): 467 s on 32 vCPUs (Intel Xeon 6975P-C).", "r²SCAN relaxation of the perfect supercell, and band edges in the primitive cell, in our DFT code (160 atoms): 12 s on one H200."]}